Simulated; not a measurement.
{"formula": "FePt6In", "space_group": "P4/mmm", "property": "electric field gradients and quadrupole couplings", "method": {"name": "r²SCAN", "program": "dft", "known_error": "These runs use the DFT code's usual PAW data, as the ground state did."}, "notes": ["The gradients are for atoms at rest. Vzz is the tensor's principal value of largest size. A coupling is the size of eQVzz/h, for the isotope's tabulated quadrupole moment Q (Stone, IAEA, INDC(NDS)-0833, 2021). A site's number counts its element's sites in the structure's order.", "Spin–orbit coupling is left out, which can move the gradients at and beside Pt and In. In our tests it moved some heavy elements' by next to nothing, and Bi's in Bi₂Se₃ by over half.", "The remaining notes are on the crystal's structure and ground state.", "r²SCAN can give a metal moments that are too large, or that the real one lacks, and can choose the wrong order."], "caution": "Some of these results are doubtful; see the notes after them.", "structure": {"cell": {"a": 3.945, "c": 7.928}, "sites": [["Fe", "1a", 0, 0, 0], ["Pt", "1c", 0.5, 0.5, 0], ["Pt", "1d", 0.5, 0.5, 0.5], ["Pt", "4i", 0, 0.5, 0.2385], ["In", "1b", 0, 0, 0.5]], "relaxed_in": "r²SCAN", "starting_structure": "a calculated one from the Alexandria database"}, "values": {"sites": {"Fe": {"Vzz_1e21_V_per_m2": 0.56, "asymmetry": 0.18}, "Pt1": {"Vzz_1e21_V_per_m2": -7.16, "asymmetry": 0.15, "Vzz_axis": "along c"}, "Pt2": {"Vzz_1e21_V_per_m2": -9.14, "asymmetry": 0.01, "Vzz_axis": "along c"}, "Pt3": {"Vzz_1e21_V_per_m2": -8.47, "asymmetry": 0.06, "Vzz_axis": "at right angles to c"}, "In": {"Vzz_1e21_V_per_m2": 1.87, "asymmetry": 0.13, "isotope": "115In", "quadrupole_coupling_size_MHz": 35.0, "highest_NQR_line_MHz": 5.82}}}, "ground_state": {"method": "r²SCAN", "program": "dft", "energy_above_hull_meV_per_atom": 0, "magnetic_order": "antiferromagnetic", "kind_of_order_is_decided_in_this_method": false}, "notes_on_the_results": {"notes": ["By Löwdin's projections in the DFT code, Pt1's d orbitals hold 8.97 electrons, and dxy + dx²−y² − (dxz + dyz)/2 − dz² is +0.07, with z along the axis of Vzz; Pt2's d orbitals hold 9.06 electrons, and dxy + dx²−y² − (dxz + dyz)/2 − dz² is +0.05, with z along the axis of Vzz; Pt3's d orbitals hold 9.01 electrons, and dxy + dx²−y² − (dxz + dyz)/2 − dz² is +0.06, with z along the axis of Vzz. These counts move charge from anions to cations, so they compare only between sites with like neighbours, and to about 0.03 electron. A positive imbalance makes Vzz more positive, but uneven p orbitals, which aren't counted, often outweigh it.", "The gradient at Pt1, Pt2 and Pt3 is what is left of large parts that cancel.", "At Fe and In, a coarser mesh of k-points may change the gradient by up to a quarter, or by 0.04 × 10²¹ V/m² where it is small.", "We haven't compared a gradient at Pt1, Pt2 and Pt3 with measurement, so the known error doesn't cover it.", "The gradients are those of the magnetic state, whose order, uneven filling of the orbitals or slight distortion can give a site a gradient or an asymmetry that the structure's symmetry forbids. Where it makes a site's atoms differ, the largest is given. Vzz runs from −8.47 to −8.03 at Pt3. An NQR line leaves out the hyperfine field of that order, which would split it.", "The remaining notes are on the crystal's structure and ground state.", "The magnetic order is undecided, since the lowest states are too close to rank with confidence."]}, "run_times": {"this_property": ["r²SCAN single point with electric field gradients (16 atoms, 704 k-points, spin-polarised): 98 s on 16 vCPUs (Intel Xeon).", "r²SCAN single point with electric field gradients on a coarser k-mesh as a check (16 atoms, 400 k-points, spin-polarised): 88 s on 16 vCPUs (Intel Xeon).", "r²SCAN single point (16 atoms, 400 k-points, spin-polarised): 56 s on 16 vCPUs (AMD EPYC).", "Together these used 65 vCPU-minutes."]}}